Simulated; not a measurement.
{"formula": "MnNiIrGa", "space_group": "I-4m2", "property": "orbital make-up of the electronic states", "method": {"name": "r²SCAN, with Löwdin's projections of the states", "program": "our DFT code", "known_error": "In our tests on 61 crystals, our DFT code and VASP agreed within 0.05 eV on a centre and 1 point on a share nine times in ten, but another choice of orbitals often changes a share by 10 to 60% of itself, and typically moves a centre by 0.1 eV, or by 0.3 for an early metal's d and 0.7 for a metal's p."}, "notes": ["Our DFT code projects the states on free atoms' orbitals, made orthogonal by Löwdin's method, and our own script averages over energy, so counts and shares are approximate.", "A shell's centre is the mean energy of the middle 80% of its filled states, over all its element's atoms, and its marks are the means around their 10% and 90% points. Its count includes its share of the bonds, so a formally empty shell has one too.", "Energies are from the Fermi level, and states are counted down to −12 eV, or −17 for Ga 4s and Ga 4p. A shell may have gaps between its marks, so its centre is a mean and needn't be a level. Weight in a distant band can pull a mark far out, and the centre too.", "Densities of states are of both spins, and are converged to about 5%, except beside narrow peaks and in dips. Those at the Fermi level are averaged over about 0.1 eV, so beside a steep edge they take in its tail.", "The rest of the states lies in shells that aren't named, such as most elements' outer s, or in no orbital, as between the atoms. Most metals' empty p shells aren't projected on, so their neighbours' counts and shares take in part of that weight.", "These states are calculated without spin–orbit coupling, which would split Ir 5d.", "The remaining notes are on the crystal's structure and ground state.", "r²SCAN can give a metal moments that are too large, or that the real one lacks, and can choose the wrong order."], "caution": "The crystal's structure or ground state is in some doubt; see the notes after the results.", "values": {"filled_shells": {"Mn 3d": {"electrons_per_atom": 5.6, "centre_eV": -3.16, "lower_mark_eV": -5.1, "upper_mark_eV": -1.2}, "Ni 3d": {"electrons_per_atom": 8.9, "centre_eV": -1.94, "lower_mark_eV": -3.8, "upper_mark_eV": -0.9}, "Ir 5d": {"electrons_per_atom": 8.2, "centre_eV": -3.31, "lower_mark_eV": -5.5, "upper_mark_eV": -1.1}, "Ga 4s": {"electrons_per_atom": 1.2, "centre_eV": -7.88, "lower_mark_eV": -9.8, "upper_mark_eV": -2.8}, "Ga 4p": {"electrons_per_atom": 2.6, "centre_eV": -4.43, "lower_mark_eV": -7.1, "upper_mark_eV": -1.4}}, "states_at_the_fermi_level_per_eV_per_atom": 0.2, "mean_states_per_eV_per_atom_in_ranges_from_the_fermi_level": {"−1.5 to 0 eV": 0.87, "−0.3 to 0 eV": 0.23, "0 to 0.3 eV": 0.21, "0 to 1.5 eV": 0.51}, "shares_at_the_fermi_level_percent": {"Ni 3d": 36, "Ir 5d": 28, "Ga 4p": 14, "Mn 3d": 13, "Ga 4s": 1, "the rest": 9}, "states_at_the_fermi_level_per_eV_per_atom_of_its_element": {"Mn 3d": 0.1, "Ni 3d": 0.28, "Ir 5d": 0.22, "Ga 4s": 0.005, "Ga 4p": 0.11}}, "structure": {"cell": {"a": 3.928, "c": 6.736}, "sites": [["Mn", "2a", 0, 0, 0], ["Ni", "2c", 0, 0.5, 0.25], ["Ir", "2d", 0, 0.5, 0.75], ["Ga", "2b", 0, 0, 0.5]], "relaxed_in": "r²SCAN", "starting_structure": "a calculated one from the Alexandria database"}, "ground_state": {"method": "r²SCAN", "program": "our DFT code", "energy_above_hull_meV_per_atom": 0, "magnetic_order": "antiferromagnetic"}, "notes_on_the_results": {"notes": ["Within 1.5 eV of the Fermi level the density of states, per eV and atom and averaged over about 0.1 eV, is highest (2.03) at the lower end of that range. Within 1.5 eV of the Fermi level it is lowest (0.19) at +0.10 eV.", "The remaining notes are on the crystal's structure and ground state.", "The crystal's relaxation began in space group F-43m with 4 atoms in the primitive cell, and didn't keep that symmetry.", "Against the structure on which the magnetic orders were first compared, the lowest one's relaxation strains the crystal by up to 12.4%."]}, "run_times": {"this_property": ["Our DFT code, r²SCAN single point with density of states (8 atoms, 486 k-points, 2,890-point k-mesh for the density of states, spin-polarised): 32 s on 16 vCPUs (AMD EPYC)."]}}